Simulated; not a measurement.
{"title": "HCl splitting its H–Cl bond, from starts over In and O, on bare amorphous InGaZnO₄", "sort": "an etchant's dissociation", "process": "chemical etching, by neutral molecules or atoms in a vacuum, with no ions, light or solvent", "equation": "the surface + HCl(g) → Cl (on 2 Zn) + H (on 1 O)", "notation": "A star marks an atom that is bound to the rest of the solid, a dot a dangling bond, and (g) one molecule or atom in the gas.", "surface": "bare amorphous InGaZnO₄.", "molecules": ["HCl, hydrogen chloride"], "series": [{"series": "A molecule parts over two of the surface's atoms (the proton's relay: none; the surface: bare amorphous InGaZnO₄; the atoms to which its halves are drawn: In and O)", "what_changes": "the etchant", "here": "HCl"}, {"series": "A molecule parts over two of the surface's atoms (the etchant: HCl; the proton's relay: none; the atoms to which its halves are drawn: a cation and O)", "what_changes": "the surface and its site", "here": "bare amorphous InGaZnO₄; In and O"}, {"series": "A molecule parts over two of the surface's atoms (the etchant: HCl; the proton's relay: none; the surface: bare amorphous InGaZnO₄; the atoms to which its halves are drawn: In and O; the earlier steps' gas: HCl)", "what_changes": "the number of earlier steps on that atom", "here": "0"}], "method": {"slab": "The slab was cut from a glass that the learned potential PET-MAD-S 1.6 quenched from the melt, and that r²SCAN+rVV10 relaxed to zero stress. Its lower part is held, and carries three split water molecules. That potential placed the water, and annealed the slab, and r²SCAN+rVV10 then chose among several forms. For this record DFT relaxed all but the 49 held atoms of the slab's 93 (Ga₁₂In₁₂Zn₁₂H₆O₅₁), in a periodic cell of 10.83 by 10.76 Å at 88° (1.16 nm²) that is 27.5 Å high.", "dft": "Plane-wave PAW DFT, with a cutoff of 540 eV (around which the plane waves fade out), the Γ point alone, Gaussian smearing of 0.01 eV and a dipole correction. Each gas is one molecule in a box, at the same cutoff. Structures were converged on r²SCAN+rVV10's own forces, to 0.03 eV/Å unless a doubt says otherwise, by our optimiser, in which a learned potential only chooses the next point. Each energy is then a single point with a search for lower electronic states, magnetic ones included. The values in HSE06-D3(BJ), rev-vdW-DF2, RPBE and ωB97M-V are such single points on r²SCAN+rVV10's structures, and not those methods' own minima or saddles. RPBE has no dispersion term, so can put a state that dispersion binds, as it does a large adsorbed molecule, far too high.", "search": "Paths were searched with the potential PET-MAD (PET-MAD-S 1.6, learned from r²SCAN without spin), with D3(BJ) added. From 4 choices of reacting atoms it relaxed 80 poses with the bonds half made, tried to climb from 16 of them to saddles, and drove the bonds from 10 other starts, and found 10 paths, repeats included. The choices were of these sorts: over two bonded atoms; over two atoms that aren't bonded. One of the lowest paths was then tried in DFT. A lower path, or another reaction altogether, may exist. Any barrier between the gas and the path's start wasn't searched for in DFT. Beside those counts, a second search from 40 new starts, with another learned potential, offered DFT no further path.", "zero_point_terms": "They are harmonic, from the vibrations of 8 atoms at and around the reacting bonds, with all the others held."}, "known_errors": ["This sort of step hasn't been checked against measurements. Where 17 saddles from the same search were set against experiments, mostly for small molecules on silicon and metals, r²SCAN+rVV10's energy from the gas was off by 0.38 eV on average (70% of their mean size), and too low in 16.", "In a random 44 steps with a whole barrier, a harder search from another seed moved that by a mean 0.04 eV (3%), and lowered no highest saddle by over 0.05 eV, but in two it found only a barrier 0.3 or 0.5 eV (5 or 48%) higher. Of eight with a partial or stray path, it lowered one by 1.05 eV (75% of those barriers' mean). Of 11 with no barrier, it gave a saddle in one. ", "Energies are electronic ones, extrapolated to no smearing, with no zero-point, thermal or entropy terms and no spin–orbit coupling. They hold for this slab and coverage, and the slab's size wasn't varied for this case."], "doubts": ["This is one patch of 1.2 nm² of one glass, whose sites differ from each other and from other patches'."], "reacting_bonds": {"mechanism_searched": "The molecule's Cl is drawn towards In, but may end elsewhere. Its H is drawn towards O, but may end elsewhere.", "site_and_mechanism": "over two bonded atoms", "bonds_to_break": ["Cl94–H95"], "pairs_that_the_search_drew_together": ["In63–Cl94", "O82–H95"]}, "outcome": "No barrier was found along this path. DFT followed it downhill to the reacted state. It starts 0.16 eV below the reactants apart, with the gas's nearest atom 2.8 Å from one of the surface's.", "values": [{"quantity": "barrier from the path's start to its end", "definition": "No saddle was found, in r²SCAN+rVV10. The other methods didn't test that.", "eV": {"r²SCAN+rVV10": 0.0}}, {"quantity": "reaction energy", "definition": "The energy of the path's end less that of the reactants apart. It's negative where the step releases energy. The product is the minimum in which this path ends, and may not be the lowest.", "eV": {"r²SCAN+rVV10": -2.61, "HSE06-D3(BJ)": -2.63, "rev-vdW-DF2": -2.28, "RPBE": -1.83, "ωB97M-V": -2.66}, "agreement": "The slab's 4 methods with dispersion agree on the sign, and span 0.38 eV, or 15% of r²SCAN+rVV10's value. RPBE, without dispersion, has the same sign as r²SCAN+rVV10.", "zero_point_term_to_add_eV": {"r²SCAN+rVV10": 0.17}}], "notes": ["A separate search over sites and conformers found no product of this equation alone that lies more than 0.05 eV below this path's."], "states": {"about": "All of these are r²SCAN+rVV10's, unless a key names another method. An atom's number is its place in the cell, and a bonded neighbour is any atom within about 1.3 times the sum of the covalent radii, which at a saddle can be a mere contact. Energies count from the surface before the step, with any arriving gas far away. Stiff vibrations are the harmonic ones above 1300 cm⁻¹, of the atoms around the reacting bonds alone. A slab's gap and edges are those of the whole thin slab at its k-points, surface states and underside included, so they aren't the material's own. Where a molecule has no bound empty level, its LUMO is a state of its box. The dipole is the whole cell's, and is positive where its positive end is on top.", "in_order": [{"state": "the surface before the step", "is": "a minimum", "bonded_neighbours_Å": {"In63": "O76 1.98, O82 2.00, O68 2.08, O72 2.29", "O82": "Ga84 1.78, In63 2.00"}, "bader_charges_e": {"In63": 1.84, "O82": -1.18}, "gap_eV": {"r²SCAN+rVV10": 1.96, "HSE06-D3(BJ)": 3.04}, "band_edges_from_the_vacuum_eV": {"r²SCAN+rVV10": {"highest_filled": -7.24, "lowest_empty": -5.28}, "HSE06-D3(BJ)": {"highest_filled": -8.02, "lowest_empty": -4.99}}, "dipole_e_Å": -1.18}, {"state": "the arriving gas", "is": "a molecule of HCl", "lengths_Å": {"Cl94–H95": 1.28}, "stiff_vibrations_per_cm": [2974], "bonded_neighbours_Å": {"Cl94": "H95 1.28", "H95": "Cl94 1.28"}, "bader_charges_e": {"Cl94": -0.29, "H95": 0.29}, "homo_lumo_gap_eV": {"r²SCAN+rVV10": 7.77, "HSE06-D3(BJ)": 8.29}}, {"state": "the path's start", "is": "no minimum, but the point from which DFT's free relaxation began, as the potential's search placed it", "energy_eV": -0.16, "lengths_Å": {"Cl94–H95": 1.28, "In63–Cl94": 4.58, "O82–H95": 2.77}}, {"state": "the path's end", "is": "a minimum", "energy_eV": -2.61, "lengths_Å": {"Cl94–H95": 3.81, "In63–Cl94": 4.91, "O82–H95": 0.98}, "stiff_vibrations_per_cm": [3477], "bonded_neighbours_Å": {"In63": "O76 1.96, O68 2.01, O82 2.13, O72 2.21", "O82": "H95 0.98, Ga84 1.90, In63 2.13", "Cl94": "Zn62 2.30, Zn73 2.40", "H95": "O82 0.98"}, "bader_charges_e": {"In63": 1.86, "O82": -1.23, "Cl94": -0.63, "H95": 0.62, "sum over the atoms from the gas": 0.0}, "gap_eV": {"r²SCAN+rVV10": 1.77, "HSE06-D3(BJ)": 2.92}, "dipole_e_Å": -1.12, "other_bonds_since_the_reactants": "Zn62–Cl94 and Zn73–Cl94 formed"}]}, "structures": {"about": "Positions in Å of the reacting groups and the atoms that hold them, with the vacuum along +z. The minima and saddles are r²SCAN+rVV10's. The slab is periodic in its plane, so two bonded atoms may be printed a cell apart.", "the path's start": "Zn62 -1.82 0.13 15.43; In63 1.94 3.08 16.27; O68 1.36 1.51 15.05; O72 1.20 4.69 14.81; Zn73 0.50 -2.70 15.82; O76 3.89 3.33 16.44; O82 0.50 3.91 17.40; Ga84 -0.09 5.05 16.17; Cl94 0.48 2.15 20.52; H95 0.31 3.36 20.11", "the path's end": "Zn62 -1.71 0.12 15.83; In63 2.01 3.02 16.01; O68 1.30 1.44 15.01; O72 1.27 4.71 14.80; Zn73 0.34 -2.35 16.25; O76 3.88 3.45 16.40; O82 0.31 3.67 17.10; Ga84 -0.10 5.12 15.95; Cl94 -0.67 -0.73 17.70; H95 -0.37 2.98 16.93"}, "run_times": ["search for the step's paths with the learned potential PET-MAD and D3(BJ) (95 atoms): 1,154 s on 16 vCPUs (AMD EPYC).", "starts for a second search with the learned potential PET-MAD and D3(BJ) (95 atoms): 343 s on 8 vCPUs (AMD EPYC).", "searches for saddles and their ends with a learned potential, and not DFT (95 atoms): 8 s on one shared H100.", "r²SCAN+rVV10 relaxation, with the learned potential PET-MAD choosing the steps, 3 runs (93 to 95 atoms): 37 to 65 s each on 16 vCPUs (AMD EPYC, Intel Xeon).", "r²SCAN+rVV10 single point, with a search for lower electronic states, 5 runs (93 to 95 atoms): 45 to 78 s each on 16 vCPUs (AMD EPYC, Intel Xeon).", "r²SCAN+rVV10 relaxation of a molecule in the DFT code, with the learned potential PET-MAD choosing the steps (2 atoms): 11 s on 8 vCPUs (AMD EPYC).", "r²SCAN+rVV10 single point of a molecule in the DFT code, with a search for lower electronic states (2 atoms): 15 s on 8 vCPUs (AMD EPYC).", "r²SCAN+rVV10 search for saddles and their ends in the DFT code, with the learned potential PET-MAD choosing the steps (95 atoms): 198 s on 16 vCPUs (AMD EPYC).", "search for the lowest product with the learned potential PET-MAD and D3(BJ) (95 atoms): 304 s on 16 vCPUs (AMD EPYC).", "rev-vdW-DF2 single point of a molecule in the DFT code, with a search for lower electronic states (2 atoms): 12 s on 8 vCPUs (AMD EPYC).", "RPBE single point of a molecule in the DFT code, with a search for lower electronic states (2 atoms): 6 s on 8 vCPUs (AMD EPYC).", "HSE06-D3(BJ) single point of a molecule in the DFT code, with a search for lower electronic states (2 atoms): 14 s on 8 vCPUs (AMD EPYC).", "ωB97M-V single point of a molecule in the DFT code, with a search for lower electronic states (2 atoms): 33 s on 8 vCPUs (AMD EPYC).", "rev-vdW-DF2 single point, with a search for lower electronic states, 2 runs (93 to 95 atoms): 33 to 37 s each on 16 vCPUs (AMD EPYC).", "RPBE single point, with a search for lower electronic states, 2 runs (93 to 95 atoms): 21 to 23 s each on 16 vCPUs (AMD EPYC).", "HSE06-D3(BJ) single point, with a search for lower electronic states, 2 runs (93 to 95 atoms): 12 to 13 s each on one H200.", "ωB97M-V single point, with a search for lower electronic states, 2 runs (93 to 95 atoms): 22 to 26 s each on one H200.", "r²SCAN+rVV10 force constants by finite differences in the DFT code, 2 runs (93 to 95 atoms): 241 to 546 s each on 16 vCPUs (AMD EPYC, Intel Xeon).", "r²SCAN+rVV10 force constants by finite differences in the DFT code (2 atoms): 27 s on 8 vCPUs (AMD EPYC)."]}